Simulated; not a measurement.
{"formula": "BaAuGe3", "space_group": "I4mm", "property": "phonon-limited electrical resistivity", "method": {"name": "Harmonic phonons and their coupling to the electrons by linear response in r²SCAN, without spin–orbit coupling, and then the Boltzmann equation, whose result our own script scales to the converged plasma energy", "program": "dft", "known_error": "In our tests it gave 0.35 to 1.6 times the measured resistivities of 37 compounds, and typically 0.85 times."}, "notes": ["The mesh of phonons stands for a supercell 13 Å wide. The electrons' smearing of 0.4 eV, with which the phonons were calculated, can hide a weak charge-density wave. For the sums over the Fermi surface, the phonons and their coupling were interpolated onto a much denser mesh.", "The resistivity that is given without an axis is the inverse of the conductivity's mean over directions, the mean free path is a mean too, and the plasma energy a root mean square.", "Spin–orbit coupling is left out, which may matter with Au.", "In our tests on 20 superconductors, λ in r²SCAN was typically 1.5 times the value inferred from experiment."], "caution": "Some of these results are doubtful; see the notes after them.", "structure": {"cell": {"a": 4.694, "c": 10.323}, "sites": [["Ba", "2a", 0, 0, 0], ["Au", "2a", 0, 0, 0.3597], ["Ge", "2a", 0, 0, 0.6153], ["Ge", "4b", 0, 0.5, 0.2454]], "relaxed_in": "r²SCAN", "starting_structure": "a calculated one from the Open Quantum Materials Database"}, "values": {"resistivity_300K_microohm_cm": 21, "resistivity_by_axis_300K_microohm_cm": {"a": 15, "c": 76}, "resistivity_rise_300K_percent_per_K": 0.35, "resistivity_77K_microohm_cm": 3.8, "resistivity_of_8nm_wire_along_best_of_three_axes_300K_microohm_cm": 29, "current_weighted_mean_free_path_300K_nm": 10, "drude_lifetime_300K_fs": 9.8, "electronic_thermal_conductivity_by_wiedemann_franz_300K_W_per_m_K": 35, "plasma_energy_eV": 4.9, "plasma_energy_by_axis_eV": {"a": 5.8, "c": 2.4}, "root_mean_square_fermi_speed_1e6_m_per_s": 0.94, "states_of_both_spins_at_fermi_level_per_eV_per_atom": 0.24, "electron_phonon_coupling_lambda": 0.4, "transport_electron_phonon_coupling": 0.43, "phonon_energy_below_which_half_of_the_transport_coupling_lies_meV": 14, "phonon_energy_below_which_half_of_the_resistivity_at_77K_lies_meV": 11}, "ground_state": {"method": "r²SCAN", "program": "dft", "energy_above_hull_meV_per_atom": 11, "magnetic_order": "none"}, "notes_on_the_results": {"notes": ["In μΩ cm, the resistivity is 1207 times the transport coupling, λ_tr, over the square of the plasma energy in eV, times 0.97 for how fully 300 K excites the phonons, and times 1.00 for the rest: the current favours the states that scatter least, and the bands change within kT of the Fermi level. The rise with temperature and the value at 77 K are by Ziman's formula, which at 77 K lay 10 to 80% above the full Boltzmann equation in our tests.", "The wire is a square one along a, the best of three directions at right angles, whose walls scatter every electron diffusely. Wires in other directions may differ: in our two tests on cubic metals, they gave up to 7% more in NiAl, and about twice as much in ReO₃.", "The mean free path isn't scaled to the converged plasma energy, and its convergence with the mesh for the Fermi surface wasn't checked. With an eighth of the points on the mesh for the Fermi surface, the resistivity comes out 1% lower, and the wire's differs by 1%. The full mesh's density of states is within 3% of the converged one. The phonons' own mesh wasn't refined. At q = (0.5, 0, 0.5) in the reciprocal axes of the cell that is given, where a distortion would double the primitive cell, the phonons are merely interpolated, so an instability there could be missed."]}, "run_times": {"this_property": ["r²SCAN single point, 2 runs (5 atoms): 7 s (75 k-points) and 23 s (864 k-points) on 4 vCPUs (Intel Xeon).", "r²SCAN relaxation (5 atoms, 400 k-points, 2 steps): 17 s on 4 vCPUs (Intel Xeon).", "r²SCAN DFPT electron–phonon coupling with its ground state, Boltzmann resistivity and Eliashberg equations (5 atoms, 432 k-points, 16-point q-mesh, 3,456-point fine k- and q-mesh): 33 min on 60 vCPUs (Intel Xeon).", "Together these used 33 vCPU-hours."]}}